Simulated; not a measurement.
{"formula": "LaY2Ni6", "space_group": "P6/mmm", "property": "electric field gradients and quadrupole couplings", "method": {"name": "r²SCAN", "program": "our DFT code", "known_error": "In our tests on 74 crystals, none a known magnet or with a U, 83 quadrupole couplings lay typically 10% from the measured ones, but small ones can be far off, and in four salts with nearly degenerate d orbitals Fe's Mössbauer splittings were mostly 1.6 to 3 times too large."}, "notes": ["The gradients are for atoms at rest. Vzz is the tensor's principal value of largest size. A coupling is the size of eQVzz/h, for the isotope's tabulated quadrupole moment Q (Stone, IAEA, INDC(NDS)-0833, 2021).", "The gradient at Ni is less sure than the known error says. In our repeats of gradients over 0.3 × 10²¹ V/m² that passed our other checks, our DFT code's and VASP's sizes differed by over a quarter at 17 of 48 sites of Ni and 12 of 44 of Ir, against 4% of all others.", "The gradients are those of the magnetic state, whose order, uneven filling of the orbitals or slight distortion can give a site a gradient or an asymmetry that the structure's symmetry forbids. Where it makes a site's atoms differ, the largest is given. An NQR line leaves out the hyperfine field of that order, which would split it."], "caution": "Some of these results are doubtful; see the notes after them.", "values": {"sites": {"La": {"Vzz_1e21_V_per_m2": -3.41, "asymmetry": 0.0, "Vzz_axis": "along c", "isotope": "139La", "quadrupole_coupling_size_MHz": 17.0, "highest_NQR_line_MHz": 3.64}, "Y": {"Vzz_1e21_V_per_m2": -4.91, "asymmetry": 0.0}, "Ni": {"Vzz_1e21_V_per_m2": -2.07, "asymmetry": 0.88, "isotope": "61Ni", "quadrupole_coupling_size_MHz": 8.1, "highest_NQR_line_MHz": 4.55}}}, "structure": {"cell": {"a": 6.889, "c": 3.884}, "sites": [["La", "1a", 0, 0, 0], ["Y", "2c", "1/3", "2/3", 0], ["Ni", "6k", 0.3359, 0, 0.5]], "relaxed_in": "r²SCAN", "starting_structure": "a calculated one from the Alexandria database"}, "ground_state": {"method": "r²SCAN", "program": "our DFT code", "energy_above_hull_meV_per_atom": 35, "magnetic_order": "antiferromagnetic"}, "notes_on_the_results": {"notes": ["At La, a coarser mesh of k-points changes the gradient by 10%.", "At Y and Ni, a coarser mesh of k-points may change the gradient by up to a quarter, or by 0.04 × 10²¹ V/m² where it is small.", "Where the asymmetry is near 1, Vzz's sign and axis say little.", "The remaining notes are on the crystal's structure and ground state.", "DFT often gives a metal weak moments that the real one lacks, so this one's may not be real."]}, "run_times": {"this_property": ["Our DFT code, r²SCAN single point with electric field gradients, 2 runs (18 atoms, spin-polarised): 29 s (7×7×7 k-mesh) and 40 s (648 k-points) on 16 vCPUs (AMD EPYC)."]}}